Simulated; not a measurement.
{"formula": "Mg6AgIn3", "space_group": "P2_1/m", "property": "plasma frequency and Fermi velocity", "method": {"name": "r²SCAN", "program": "The DFT code and BoltzTraP2 26.3.1", "known_error": "In our tests on 28 metals, its plasma frequencies missed the measured ones by 13% in the median and were mostly too high, most of all in the magnets Fe and FeSn, at 1.7 and 2.6 times the measured."}, "notes": ["BoltzTraP2 interpolated the bands from 7203 irreducible k-points. The sums over the Fermi surface are at 300 K, without spin–orbit coupling. The plasma frequency is Drude's, unscreened. All electrons are taken to have one mean free path λ, which isn't calculated. Correlations that make electrons heavier are left out."], "values": {"plasma_frequency_eV": 6.09, "rms_fermi_velocity_1e5_m_per_s": 9.29, "resistivity_times_mean_free_path_1e-16_ohm_m2": 13.0, "lowest_plasma_frequency_eV": 5.45, "highest_plasma_frequency_eV": 6.8, "resistivity_times_mean_free_path_along_best_axis_1e-16_ohm_m2": 11.0, "resistivity_times_mean_free_path_along_worst_axis_1e-16_ohm_m2": 15.9}, "structure": {"cell": {"a": 9.77, "b": 4.432, "c": 10.003, "beta": 91.98}, "sites": [["Mg", "2e", 0.0519, 0.25, 0.3918], ["Mg", "2e", 0.1477, 0.25, 0.6983], ["Mg", "2e", 0.2237, 0.25, 0.9941], ["Mg", "2e", 0.4494, 0.25, 0.5986], ["Mg", "2e", 0.6574, 0.25, 0.1977], ["Mg", "2e", 0.8673, 0.25, 0.8193], ["Ag", "2e", 0.944, 0.25, 0.1141], ["In", "2e", 0.3494, 0.25, 0.2951], ["In", "2e", 0.5472, 0.25, 0.9002], ["In", "2e", 0.7565, 0.25, 0.499]], "relaxed_in": "r²SCAN", "starting_structure": "a calculated one from the Alexandria database"}, "ground_state": {"method": "r²SCAN", "program": "dft", "energy_above_hull_meV_per_atom": 36, "magnetic_order": "none"}, "notes_on_the_results": {"notes": ["The plasma frequency is 6.80 eV along b, 5.95 at 5° from a and 5.45 at 5° from the normal to the ab plane, with a root mean square of 6.09. On their own k-mesh, these sums have 0.36 states per eV and atom at the Fermi level.", "The resistivity times λ is 11.0 × 10⁻¹⁶ Ω m² along b, 13.2 at 2° from a and 15.9 at 2° from the normal to the ab plane, with a harmonic mean of 13.0."]}, "run_times": {"this_property": ["r²SCAN single point with band energies, 19 runs (20 atoms, 108 k-points): from 15 s (bands at 56 k-points) to 3.7 min (bands at 1,029 k-points) on 16 vCPUs, summing to 23 min.", "BoltzTraP2, band interpolation and Boltzmann transport, 5 runs (20 atoms): from 6 s (11 bands, 56 irreducible k-points) to 45 s (12 bands, 2,639 irreducible k-points) on 4 vCPUs (AMD EPYC), summing to 84 s.", "BoltzTraP2, band interpolation and Boltzmann transport (20 atoms, 12 bands, 7,203 irreducible k-points): 2.6 min on 32 vCPUs (AMD EPYC).", "Together these used 7.5 vCPU-hours."]}}